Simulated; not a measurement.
{"material": "amorphous Al₀.₇Sc₀.₃O₁.₂₉N₀.₁₄ on GaN", "family": "amorphous insulators on GaN and silicon carbide", "design": {"channel": "GaN", "host": "Al", "guest": "Sc", "share": 0.3, "nitrogen": 0.1}, "what": "one cell of amorphous Al₀.₇Sc₀.₃O₁.₂₉N₀.₁₄", "formula": "Al34Sc15N7O63", "method": "Quenched from the melt with the learned potential PET-MAD, which also gave the vibrations, and relaxed with its cell in r²SCAN (our DFT code). The gap with vibrations is from one snapshot, so its difference from the gap at rest is noisy. A gap is at Γ. It passes over one filled level for every 20 anions, and up to as many empty ones that are spread over fewer than ten atoms. Our DFT code is version 0.2.0, and VASP is version 6.6.1, in our patched build r10. PET-MAD gives forces in two ways, as the gradient of its energy and by a quicker direct prediction, which needn't agree with it. This cell was quenched with the gradient, and the glasses in the method's own check against measurements with the direct forces. The optical permittivity is from r²SCAN in VASP.", "check_against_measurements": {"summary": "Barriers for holes were compared with 18 photoemission values from three groups, mostly of simple oxides on GaN. A change of insulator within one group's values was 0.63 eV off, against 1.03 eV for predicting no change, but among the metal oxides alone it was hardly better than predicting no change. Barriers for electrons failed the same check (1.6 eV off, no better than no change), and oxynitrides, the interface's own dipole and the other properties are unchecked.", "properties": {"barrier for holes": {"bar": "missed, with an error in a change of 0.63 eV, where 0.5 was allowed and predicting no change gives 1.03", "least_change_taken_as_resolved": "0.65 eV"}}, "failed": {"barrier for electrons": "an error in a change of 1.63 eV, against a bar of 0.50 and 1.60 for predicting no change"}}, "known_limit": "Against 12 measured cases on GaN and SiC, ten of this method's conduction edges were within about 0.8 eV, as often high as low. MgO's was about 3 eV too low, and that of an oxide of Al and Ti 1.5 eV too high. So a change in the barrier for electrons between insulators was no better than predicting none.", "caveats": ["By our own rule, a cell is partly crystallised if its cations' strongest Bragg peak is over half a perfect crystal's. Glassy ones have 0.15 to 0.4 of it, and some lie between.", "The hybrid's gaps of these glasses can miss those of real films by about 2 eV either way. Silica's is 9.9 eV against a measured 8.9 (Afanas'ev and Stesmans, 2000), and MgO's barriers on GaN are 2.3 eV for holes and 0.1 for electrons, against a measured 1.2 and 2.8 (Supardan and colleagues, 2019)."], "quench_ps": 13.8, "partly_crystallised": false, "density_g_cm3": 3.38, "optical_permittivity_zz": 3.505, "gap_ev": {"r2scan": 3.876, "hse06": 4.936, "dielectric_dependent_pbe0": 6.007, "dielectric_dependent_pbe0_with_vibrations": 5.804}, "cations": {"Al": {"anions_around": 4.618, "median_bond_angstrom": 1.846}, "Sc": {"anions_around": 6.2, "median_bond_angstrom": 2.148}}, "largest_force_left_ev_angstrom": 0.021, "structure_from_learned_potential": {"lattice_angstrom": [[10.995, 0.0, 0.0], [0.0, 10.995, 0.0], [0.0, 0.0, 10.995]], "sites_fractional": [["O", 0.7707, 0.0109, 0.4699], ["O", 0.2687, 0.2259, 0.0216], ["N", 0.1992, 0.983, 0.0803], ["O", 0.9589, 0.0308, 0.6758], ["O", 0.8086, 0.2478, 0.6084], ["O", 0.1562, 0.4496, 0.8763], ["O", 0.1471, 0.8345, 0.8434], ["Sc", 0.5597, 0.4831, 0.1668], ["Sc", 0.4465, 0.694, 0.395], ["O", 0.3333, 0.2742, 0.4154], ["O", 0.117, 0.797, 0.2722], ["N", 0.6503, 0.7456, 0.3774], ["O", 0.4967, 0.5289, 0.7707], ["N", 0.6683, 0.7796, 0.8625], ["Al", 0.8064, 0.3071, 0.447], ["O", 0.7627, 0.2173, 0.3208], ["Al", 0.5091, 0.357, 0.7499], ["Al", 0.244, 0.8885, 0.2201], ["Sc", 0.9337, 0.2448, 0.2351], ["Sc", 0.1824, 0.6576, 0.8849], ["O", 0.2105, 0.705, 0.0841], ["Sc", 0.5565, 0.9888, 0.6122], ["Sc", 0.5868, 0.1347, 0.0903], ["Al", 0.0285, 0.0062, 0.0712], ["Al", 0.7656, 0.8407, 0.47], ["Sc", 0.8734, 0.6725, 0.8516], ["Al", 0.3819, 0.9571, 0.412], ["O", 0.8419, 0.6231, 0.4397], ["O", 0.4992, 0.0725, 0.9473], ["Al", 0.1345, 0.1045, 0.3884], ["Al", 0.1849, 0.9765, 0.9074], ["Al", 0.0266, 0.8606, 0.71], ["O", 0.9112, 0.0696, 0.1592], ["O", 0.0234, 0.6889, 0.7172], ["Sc", 0.0346, 0.5265, 0.3484], ["Sc", 0.7759, 0.3401, 0.955], ["Al", 0.6636, 0.7165, 0.0185], ["O", 0.8729, 0.8334, 0.3257], ["O", 0.9203, 0.8208, 0.5513], ["N", 0.2692, 0.6101, 0.6763], ["Al", 0.6671, 0.0907, 0.3659], ["O", 0.0347, 0.9798, 0.4232], ["Al", 0.8359, 0.9204, 0.1858], ["N", 0.2632, 0.0279, 0.3187], ["O", 0.889, 0.4529, 0.8526], ["Al", 0.2405, 0.053, 0.6418], ["O", 0.3704, 0.727, 0.88], ["O", 0.3927, 0.8434, 0.2754], ["O", 0.8238, 0.1908, 0.8572], ["Al", 0.9244, 0.6513, 0.5837], ["Al", 0.2751, 0.3709, 0.9479], ["O", 0.0168, 0.6345, 0.9842], ["Al", 0.9227, 0.049, 0.5187], ["Al", 0.3683, 0.1551, 0.9013], ["O", 0.3988, 0.3088, 0.8567], ["O", 0.4258, 0.3716, 0.6132], ["O", 0.0688, 0.6653, 0.4755], ["O", 0.6346, 0.3063, 0.0693], ["Al", 0.1403, 0.5616, 0.5849], ["O", 0.5646, 0.5854, 0.0138], ["O", 0.7159, 0.429, 0.5071], ["Al", 0.0306, 0.4143, 0.7878], ["Al", 0.4044, 0.5315, 0.6048], ["O", 0.6922, 0.8407, 0.6179], ["O", 0.9054, 0.3747, 0.0925], ["O", 0.8963, 0.8532, 0.8118], ["O", 0.1588, 0.435, 0.4716], ["Al", 0.6807, 0.5728, 0.4411], ["Al", 0.9157, 0.5335, 0.0662], ["O", 0.6934, 0.5402, 0.2734], ["O", 0.4368, 0.6195, 0.2212], ["O", 0.6838, 0.0122, 0.2125], ["O", 0.6664, 0.347, 0.7894], ["O", 0.3577, 0.5461, 0.4479], ["Sc", 0.489, 0.8813, 0.9012], ["O", 0.9608, 0.1884, 0.4438], ["Al", 0.4454, 0.5889, 0.9126], ["O", 0.5507, 0.1912, 0.663], ["Al", 0.2921, 0.4269, 0.3652], ["O", 0.0389, 0.0566, 0.9184], ["O", 0.3381, 0.507, 0.0088], ["Sc", 0.8002, 0.4348, 0.6748], ["O", 0.5488, 0.6052, 0.5476], ["O", 0.9278, 0.3879, 0.3638], ["O", 0.3836, 0.0648, 0.5557], ["Sc", 0.0547, 0.3024, 0.5541], ["O", 0.9617, 0.8608, 0.0897], ["Al", 0.0533, 0.7318, 0.1276], ["O", 0.1658, 0.1563, 0.5449], ["O", 0.0465, 0.261, 0.7454], ["Al", 0.4432, 0.2269, 0.5371], ["O", 0.7415, 0.7827, 0.1502], ["Al", 0.7512, 0.8915, 0.7676], ["O", 0.7854, 0.6212, 0.6841], ["O", 0.5532, 0.2074, 0.4117], ["N", 0.9914, 0.4747, 0.6307], ["O", 0.1183, 0.1966, 0.2448], ["O", 0.3678, 0.8215, 0.5045], ["O", 0.4805, 0.8577, 0.7139], ["O", 0.166, 0.9078, 0.6264], ["Al", 0.2974, 0.5869, 0.1512], ["Al", 0.0242, 0.8206, 0.408], ["Al", 0.7901, 0.6844, 0.2793], ["Al", 0.9647, 0.1347, 0.7998], ["O", 0.6863, 0.0326, 0.7454], ["Al", 0.2538, 0.1264, 0.1651], ["O", 0.4229, 0.3912, 0.2455], ["N", 0.2867, 0.0528, 0.8032], ["Sc", 0.3055, 0.795, 0.6773], ["O", 0.9444, 0.6207, 0.2049], ["O", 0.7864, 0.6004, 0.0035], ["Sc", 0.5745, 0.8576, 0.2375], ["Sc", 0.6074, 0.6971, 0.7011], ["Al", 0.7073, 0.1917, 0.7276], ["O", 0.5386, 0.8287, 0.0611], ["O", 0.5468, 0.978, 0.4086], ["Al", 0.4429, 0.247, 0.303], ["O", 0.4316, 0.1457, 0.1817], ["O", 0.1976, 0.5013, 0.2472]]}, "structure_after_r2scan": {"lattice_angstrom": [[11.003, 0.082, -0.046], [0.082, 11.061, 0.085], [-0.046, 0.085, 10.891]], "sites_fractional": [["O", 0.7765, 0.0096, 0.4654], ["O", 0.2703, 0.2244, 0.0209], ["N", 0.2003, 0.9828, 0.082], ["O", 0.9598, 0.0316, 0.6728], ["O", 0.8101, 0.2532, 0.6], ["O", 0.1552, 0.4471, 0.8777], ["O", 0.1453, 0.8351, 0.8463], ["Sc", 0.559, 0.4853, 0.1663], ["Sc", 0.4381, 0.6934, 0.3944], ["O", 0.3339, 0.2747, 0.4162], ["O", 0.122, 0.7936, 0.2698], ["N", 0.6542, 0.7475, 0.3793], ["O", 0.4969, 0.5281, 0.7699], ["N", 0.6698, 0.7817, 0.8619], ["Al", 0.7837, 0.3167, 0.4431], ["O", 0.7588, 0.2184, 0.3202], ["Al", 0.5108, 0.356, 0.7499], ["Al", 0.2441, 0.8924, 0.2246], ["Sc", 0.9342, 0.2395, 0.2412], ["Sc", 0.1754, 0.6555, 0.8792], ["O", 0.2075, 0.6971, 0.0753], ["Sc", 0.5582, 0.9929, 0.6128], ["Sc", 0.5874, 0.1383, 0.0904], ["Al", 0.0295, 0.006, 0.0725], ["Al", 0.7689, 0.8417, 0.4705], ["Sc", 0.8702, 0.6749, 0.8526], ["Al", 0.3841, 0.9586, 0.4135], ["O", 0.8471, 0.618, 0.4387], ["O", 0.5015, 0.0725, 0.9486], ["Al", 0.1323, 0.1044, 0.3889], ["Al", 0.1855, 0.9748, 0.9089], ["Al", 0.0268, 0.8598, 0.7119], ["O", 0.9108, 0.0681, 0.1601], ["O", 0.022, 0.6886, 0.7251], ["Sc", 0.0254, 0.5216, 0.3533], ["Sc", 0.7784, 0.3399, 0.9558], ["Al", 0.6629, 0.7163, 0.0191], ["O", 0.8757, 0.8309, 0.3253], ["O", 0.9229, 0.8174, 0.5522], ["N", 0.2671, 0.6095, 0.6807], ["Al", 0.6682, 0.0898, 0.3654], ["O", 0.0443, 0.9699, 0.4236], ["Al", 0.8375, 0.9192, 0.1846], ["N", 0.2644, 0.0305, 0.3201], ["O", 0.8891, 0.4511, 0.8521], ["Al", 0.2414, 0.0522, 0.643], ["O", 0.3723, 0.7286, 0.8751], ["O", 0.3947, 0.8462, 0.2758], ["O", 0.8246, 0.191, 0.8558], ["Al", 0.9298, 0.6485, 0.5865], ["Al", 0.2776, 0.3697, 0.9479], ["O", 0.013, 0.6332, 0.9833], ["Al", 0.9295, 0.0411, 0.5123], ["Al", 0.3689, 0.154, 0.9011], ["O", 0.3999, 0.307, 0.8562], ["O", 0.4252, 0.3741, 0.6127], ["O", 0.072, 0.6618, 0.4742], ["O", 0.6354, 0.3084, 0.0678], ["Al", 0.1485, 0.5543, 0.5791], ["O", 0.5629, 0.5891, 0.0137], ["O", 0.7029, 0.4367, 0.509], ["Al", 0.0309, 0.4133, 0.7868], ["Al", 0.4045, 0.5336, 0.6094], ["O", 0.6938, 0.8451, 0.6179], ["O", 0.9049, 0.3756, 0.0978], ["O", 0.8964, 0.8551, 0.8128], ["O", 0.1546, 0.4274, 0.4697], ["Al", 0.6795, 0.5815, 0.4408], ["Al", 0.9155, 0.5327, 0.0677], ["O", 0.6931, 0.5439, 0.2729], ["O", 0.4321, 0.6196, 0.2218], ["O", 0.6846, 0.0125, 0.2119], ["O", 0.6693, 0.3489, 0.7868], ["O", 0.3446, 0.5489, 0.453], ["Sc", 0.4872, 0.8836, 0.901], ["O", 0.9733, 0.1733, 0.4289], ["Al", 0.4438, 0.5894, 0.9106], ["O", 0.5507, 0.1953, 0.6671], ["Al", 0.29, 0.4269, 0.3662], ["O", 0.0396, 0.0565, 0.9179], ["O", 0.3422, 0.5029, 0.0086], ["Sc", 0.8008, 0.4389, 0.6743], ["O", 0.5423, 0.6111, 0.5458], ["O", 0.9213, 0.3811, 0.3788], ["O", 0.3853, 0.0658, 0.5579], ["Sc", 0.0413, 0.2984, 0.5489], ["O", 0.9637, 0.8613, 0.0894], ["Al", 0.0553, 0.7298, 0.1254], ["O", 0.165, 0.1575, 0.5472], ["O", 0.0411, 0.2616, 0.7432], ["Al", 0.441, 0.229, 0.54], ["O", 0.7434, 0.784, 0.1486], ["Al", 0.7518, 0.8943, 0.7681], ["O", 0.7845, 0.6228, 0.6819], ["O", 0.5553, 0.2074, 0.4167], ["N", 0.9931, 0.478, 0.6293], ["O", 0.1188, 0.1974, 0.2397], ["O", 0.3653, 0.8221, 0.5044], ["O", 0.4825, 0.8606, 0.7116], ["O", 0.1673, 0.9083, 0.6304], ["Al", 0.2946, 0.5828, 0.1493], ["Al", 0.0281, 0.8148, 0.4059], ["Al", 0.7934, 0.6844, 0.2785], ["Al", 0.9644, 0.1337, 0.7973], ["O", 0.6902, 0.0362, 0.7427], ["Al", 0.2538, 0.1268, 0.1656], ["O", 0.4249, 0.3943, 0.2495], ["N", 0.2894, 0.0493, 0.8059], ["Sc", 0.3063, 0.7942, 0.6803], ["O", 0.9448, 0.6205, 0.2056], ["O", 0.7845, 0.5989, 0.0045], ["Sc", 0.576, 0.8586, 0.2383], ["Sc", 0.6064, 0.7035, 0.699], ["Al", 0.7104, 0.1947, 0.7253], ["O", 0.5381, 0.8274, 0.0614], ["O", 0.5487, 0.9791, 0.4101], ["Al", 0.4445, 0.249, 0.305], ["O", 0.434, 0.1488, 0.1842], ["O", 0.1945, 0.5, 0.2467]]}, "run_times": ["r²SCAN and HSE06 on the channel's crystal in our DFT code (4 atoms): 11 s on 16 vCPUs (Intel Xeon).", "melt and quench of the insulator on the channel with PET-MAD, 10 runs (298 atoms): 1,016 to 2,719 s each on 16 vCPUs (AMD EPYC, Intel Xeon).", "r²SCAN relaxation of the stack in our DFT code, 10 runs (388 atoms): 263 to 767 s each on 16 vCPUs (AMD EPYC, Intel Xeon).", "melt, quench and vibrations of the glass with PET-MAD, on its energy's gradient, 6 runs (119 atoms): 4,510 to 4,880 s each on 4 vCPUs (Intel Xeon).", "r²SCAN relaxation of the glass in our DFT code, 6 runs (119 atoms): 80 to 255 s each on 16 vCPUs (AMD EPYC).", "levels of the glass in our DFT code, once with HSE06 and twice with dielectric-dependent PBE0, 6 runs (119 atoms): 183 to 265 s each on 16 vCPUs (AMD EPYC)."]}